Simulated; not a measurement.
{"formula": "VMnSb", "space_group": "F-43m", "property": "optical response and colour of a metal", "method": {"name": "r²SCAN", "program": "dft", "known_error": "In our tests on 21 metals, its reflectance near 633 nm missed the measured one by 4 percentage points in the median, but by 19 to 28 in copper, TiN and AuAl₂, and in an earlier test by 38 in VN."}, "notes": ["The spectrum is that of independent particles, without local fields or spin–orbit coupling. The free electrons' damping isn't calculated, but taken as 0.1 eV. The transitions between bands are smeared by 0.1 eV, and their lifetimes, which would smooth peaks and dips, are left out.", "A reflectance is a flat surface's at normal incidence, and the colour is that of its mirror reflection in daylight. They and ε are means over polarisations. The film is free-standing and has that mean ε, and the sunlight is AM1.5G. The sphere is far smaller than the wavelength, and a value for a range is a mean over photon energy. The dip is the lowest clear local minimum from 390 to 750 nm, and its place is only rough.", "These are the figures of the magnetic order that is given, and can change much with that order. The plasma energy and colour can be far off if the moments are false.", "The lowest plasmon is taken as the first energy at which ε₁ rises through zero with an ε₂ under 2, or under 5 if that zero is sharp. The strongest peak of energy loss can lie far higher. Over 8 eV ε₁ often grazes zero, so the plasmon can be many eV wide, and another zero could have counted. Its energy hasn't been tested against measurement.", "The remaining notes are on the crystal's structure and ground state.", "r²SCAN can give a metal moments that are too large, or that the real one lacks, and can choose the wrong order.", "r²SCAN's large moments on V or Mn made several metals' volumes over 5% too large in our tests."], "values": {"unscreened_plasma_energy_of_free_electrons_eV": 3.7, "lowest_plasmon_eV": 16.01, "interband_onset_eV": null, "reflectance_percent": {"450 nm": 44, "550 nm": 38, "633 nm": 43, "650 nm": 44}, "permittivity_at_633_nm": {"ε1": 7.1, "ε2": 15}, "dip_in_reflectance": {"wavelength_nm": 530, "reflectance_percent": 38}, "interband_ε2": {"0.5 eV": 13, "0.75 eV": 14, "1 eV": 11, "1.25 eV": 11, "1.5 eV": 12, "2 eV": 14, "3 eV": 18, "5 eV": 10}, "colour_CIELAB": {"L*": 69, "a*": 6, "b*": -5, "C*": 8}, "sunlight_absorbed_by_an_opaque_piece_percent": 56, "daylight_through_a_10_nm_film_percent": 34, "absorption_of_a_small_sphere_in_water_um2_per_um3": {"400 to 700 nm": 11, "700 to 1350 nm": 6.4}, "mean_interband_ε2_from_800_to_2500_nm": 12}, "structure": {"cell": {"a": 6.093}, "sites": [["V", "4a", 0, 0, 0], ["Mn", "4c", 0.25, 0.25, 0.25], ["Sb", "4b", 0.5, 0.5, 0.5]], "relaxed_in": "r²SCAN", "starting_structure": "a calculated one from the Open Quantum Materials Database"}, "ground_state": {"method": "r²SCAN", "program": "dft", "energy_above_hull_meV_per_atom": 69, "magnetic_order": "ferrimagnetic"}, "notes_on_the_results": {"notes": ["The mean ε₁ first rises through zero at 0.91 eV, but with an ε₂ of 12 that is too damped to count as a plasmon. The lowest zero that is sharp, or has little loss, is the plasmon at 16.01 eV.", "Up to 8 eV, the mean ε₂ of the transitions between bands has 5 peaks, of which the lowest in energy and the most prominent are 17 at 0.6 eV, 15 at 1.9 eV, 18 at 3.0 eV and 14 at 4.4 eV. It is already over 1 at 0.3 eV, the lowest energy that is looked at, so no onset is given. A clear window, in which it stays under 1 just above the plasmon, is looked for only where the plasmon lies under 5 eV.", "Between 0.5 and 5 eV, a small sphere of it in water absorbs with its most prominent peak at 3.87 eV, where its cross-section for each volume is 31 μm² per μm³ and ε is 2.3 + 9.9i. By 5 eV that cross-section has risen further, to 49. The sphere's plasmon needs ε₁ near −3.5 and a small ε₂.", "The remaining notes are on the crystal's structure and ground state.", "The crystal lies 69 meV per atom above another structure of this formula, one from our own calculations in space group P4/nmm."]}, "run_times": {"this_property": ["r²SCAN single point with independent-particle optics (3 atoms, 16×16×16 k-mesh, 50 bands, k·p interpolation between the k-points, spin-polarised): 66 s on 4 vCPUs (Intel Xeon)."]}}